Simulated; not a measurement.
{"formula": "Ba(OCN)I", "space_group": "Pnma", "property": "relaxed structure and formation energy", "method": {"name": "r²SCAN", "program": "dft", "known_error": "On oxides and halides in our tests, it missed measured formation enthalpies by 0.07 eV per atom and volumes by 1% on average. Its competing phases and elements may have used any of our builds. Put on one zero, their energies agreed within 0.13 meV per atom in nine of ten, but about one magnetic run in fifty ended in another state."}, "notes": ["The values with spin–orbit coupling rest on a further run, with no atom moved. All the others leave it out.", "The hull is built from a list of measured and predicted phases of these elements, in the same method. Most of those were relaxed by a learned potential and then loosely by DFT, which in a few left the potential's cell as it was.", "Our list of phases has no other structure of this formula, so none was compared.", "The gap in r²SCAN is typically 20 to 30% too narrow, by our tests.", "With spin–orbit coupling a gap in r²SCAN is usually too narrow, so it needn't be nearer the real one than the gap without."], "structure": {"cell": {"a": 8.58, "b": 4.652, "c": 11.952}, "sites": [["Ba", "4c", 0.2375, 0.25, 0.1517], ["C", "4c", 0.1174, 0.25, 0.4489], ["O", "4c", 0.069, 0.25, 0.3538], ["N", "4c", 0.1627, 0.25, 0.5427], ["I", "4c", 0.0904, 0.25, 0.8567]], "relaxed_in": "r²SCAN", "before_relaxation": {"source": "a calculated one from the Open Quantum Materials Database", "space_group": "Pnma", "cell": {"a": 8.547, "b": 4.747, "c": 11.611}, "sites": [["Ba", "4c", 0.2269, 0.25, 0.1578], ["C", "4c", 0.1181, 0.25, 0.4656], ["O", "4c", 0.0556, 0.25, 0.3678], ["N", "4c", 0.1837, 0.25, 0.5583], ["I", "4c", 0.0929, 0.25, 0.8571]]}}, "values": {"formation_energy_eV_per_atom": -1.538, "energy_above_hull_meV_per_atom": 45, "cohesive_energy_eV_per_atom": 5.25, "band_gap_eV": 5.09, "gap_is_direct": false, "least_direct_gap_eV": 5.1, "density_g_per_cm3": 4.26, "volume_Å3_per_atom": 23.85, "magnetic_order": "none", "formation_energy_with_spin_orbit_eV_per_atom": -1.533, "band_gap_with_spin_orbit_eV": 4.8, "least_direct_gap_with_spin_orbit_eV": 4.8, "dimensions_of_bonding": 3, "is_polar": false, "nearest_neighbours_Å": {"C–N": 1.19, "C–O": 1.21, "Ba–N": 2.8, "C–I": 3.59}, "neighbours": {"Ba": "2 N at 2.80 Å, 2 O at 2.82 and 2.85 Å and 5 I (2 at 3.65, 2 at 3.69 and 1 at 3.74 Å)", "C": "1 N at 1.19 Å and 1 O at 1.21 Å (N–C–O 179°)", "O": "1 C at 1.21 Å and 2 Ba at 2.82 and 2.85 Å", "N": "1 C at 1.19 Å and 2 Ba at 2.80 Å", "I": "2 C at 3.59 Å and 5 Ba (2 at 3.65, 2 at 3.69 and 1 at 3.74 Å)"}, "shortest_distances_of_other_pairs_Å": {"Ba–C": 3.47}, "lowest_mixture_of_other_formulas": [{"formula": "BaC2O2N2", "space_group": "R-3c", "share_of_atoms": 0.7, "formation_energy_eV_per_atom": -1.366, "structure_is_from": "the Materials Project"}, {"formula": "BaI2", "space_group": "Pnma", "share_of_atoms": 0.3, "formation_energy_eV_per_atom": -2.09, "structure_is_from": "the Materials Project"}], "energy_above_that_mixture_meV_per_atom": 45}, "measured": ["Measured: volume 23.53 Å³/atom (298 K, diffraction)."], "notes_on_the_results": {"notes": ["DFT reaches this structure both by itself and after a learned potential has taken the relaxation's first steps. No distortion of lower symmetry was looked for, except any that an order of spins or orbitals brings, so the crystal may be unstable against one.", "Through its 2 O, 2 N and 5 I, Ba shares faces with 4 Ba, edges with 2 Ba, and corners with 8 Ba. That count leaves out C.", "The formation energy is relative to bcc Ba, graphite, O₂ molecules, N₂ molecules and solid I₂.", "The relaxed crystal is itself among the listed phases, and the Materials Project or the COD lists a sample in its space group.", "No moments survive from a start with parallel spins.", "The band gap is indirect, from a point near k = (0, 0, 0.35) to Γ. At their nearest, the two edges' k-points lie 0.18 Å⁻¹ apart. The least direct gap lies at Γ. Here k is in the reciprocal axes of the conventional cell."]}, "run_times": {"relaxation_and_ground_state": ["r²SCAN single point, 4 runs (20 atoms): from 13 s (16 k-points) to 26 s (96 k-points) on 4 vCPUs (AMD EPYC), summing to 81 s.", "r²SCAN relaxation (20 atoms, 24 k-points, 5 steps): 8 s on 16 vCPUs (AMD EPYC).", "r²SCAN relaxation (20 atoms, 16 k-points, 6 steps): 25 s on 4 vCPUs (AMD EPYC).", "r²SCAN single point with band energies (20 atoms, 24 k-points, bands at 55 k-points): 16 s on 16 vCPUs (AMD EPYC).", "r²SCAN single point with band energies (20 atoms, 24 k-points, bands at 12 k-points): 21 s on 4 vCPUs (AMD EPYC).", "r²SCAN+SOC single point with band energies, 2 runs (20 atoms, 16 k-points): 22 s (bands at 14 k-points) and 24 s (with a search for the band edges over many further k-points) on 16 vCPUs (AMD EPYC).", "Together these used 27 vCPU-minutes."]}}